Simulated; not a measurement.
{"formula": "TiMoTe3F", "space_group": "P3m1", "property": "surface energy and band edges", "of": {"face": "(0 0 0 1)", "terminations": ["Te, with Mo at 1.81 Å, Te at 3.63 Å and Te at 7.19 Å beneath it as cut", "F, with Ti at 1.06 Å beneath it as cut"]}, "method": {"name": "r²SCAN+rVV10 on a slab", "program": "dft"}, "notes": ["Those differ slightly, which adds to the error of any difference between the runs, and can by itself fail a check.", "The cut breaks no bond between nearest neighbours.", "The slab's two sides differ, so its energy and stress are their means, and any pair of numbers is in the order of the terminations.", "The slab is bare and stoichiometric. A learned potential (PET-OMat) chose its cut.", "The values leave out spin–orbit coupling.", "The remaining notes are on the crystal's structure and ground state.", "Without a U, the gap in r²SCAN+rVV10 of a compound with moments on an open d shell can be several times too narrow.", "With spin–orbit coupling a gap in r²SCAN+rVV10 is usually too narrow, so it needn't be nearer the real one than the gap without.", "r²SCAN+rVV10 can choose the wrong magnetic order, or give one to a crystal that really has none."], "caution": "Some of these results are doubtful; see the notes after them.", "values": {"mean_surface_energy_J_per_m2": null, "ionisation_energy_eV": null, "electron_affinity_eV": null}, "structure": {"cell": {"a": 3.475, "c": 12.886}, "sites": [["Ti", "1a", 0, 0, 0], ["Mo", "1b", "1/3", "2/3", 0.4371], ["Te", "1a", 0, 0, 0.2966], ["Te", "1a", 0, 0, 0.5787], ["Te", "1b", "1/3", "2/3", 0.8548], ["F", "1b", "1/3", "2/3", 0.0824]], "relaxed_in": "r²SCAN+rVV10", "starting_structure": "a calculated one, made by putting other elements into a structure from the Materials Project or the Crystallography Open Database and relaxing it with the learned potential PET-OMat", "slab": {"atoms": 12, "thickness_A": 25.8, "surface_cell": {"a": 3.48, "b": 3.48, "gamma": 120.0}}}, "ground_state": {"method": "r²SCAN+rVV10", "program": "dft", "energy_above_hull_meV_per_atom": 229, "magnetic_order": "ferromagnetic", "kind_of_order_is_decided_in_this_method": false}, "notes_on_the_results": {"notes": ["As cut, the slab seems to have an electric field inside, from a polar cut or from charge that passes between its sides, and it wasn't relaxed. Another termination of this face needn't have one. Such a field tilts a slab's levels, and makes its energy depend on its thickness. So its figures are unreliable, and none is given as a value.", "The remaining notes are on the crystal's structure and ground state.", "The crystal's relaxation moved far from the starting structure.", "The magnetic order is undecided, since the lowest states are too close to rank with confidence."], "on_the_method": {"known_error": "None applies, since it gives no value."}}, "run_times": {"this_property": ["The learned potential PET-OMat, first guess at the structure, which DFT may not use (6 atoms): 14 s on 4 vCPUs (AMD EPYC).", "The learned potential PET-OMat, screening and relaxations of candidate slabs (at most 96 atoms, 13 faces): 5.1 min on 16 vCPUs (AMD EPYC).", "r²SCAN+rVV10 single point, 3 runs (spin-polarised): from 18 s (6 atoms, 243 k-points) to 46 s (12 atoms, 81 k-points, cell with vacuum) on 4 vCPUs (Intel Xeon), summing to 1.7 min.", "r²SCAN+rVV10 single point, 3 runs (spin-polarised): from 21 s to 38 s (both of those: 12 atoms, 256 k-points, cell with vacuum) on 16 vCPUs (Intel Xeon), summing to 84 s.", "r²SCAN+rVV10 single point with band energies, 2 runs (6 atoms, bands at 1 k-point, spin-polarised): 13 s (72 k-points) and 19 s (225 k-points) on 4 vCPUs (Intel Xeon).", "HSE06 single point with band energies (6 atoms, 72 k-points, bands at 4 k-points, spin-polarised): 49 s on 16 vCPUs (AMD EPYC).", "PBEsol+U single point, 2 runs (6 atoms, 36 k-points, spin-polarised): 9 to 15 s each on 4 vCPUs (AMD EPYC).", "PBEsol+U search for the lowest filling of the orbitals (6 atoms, 36 k-points, spin-polarised, light settings): 1.7 min on 4 vCPUs (AMD EPYC).", "PBEsol+U single point, 2 runs (6 atoms, 36 k-points, spin-polarised): 10 to 14 s each on 4 vCPUs (AMD EPYC).", "HSE06 single point with band energies (6 atoms, 72 k-points, bands at 4 k-points, spin-polarised): 2.6 min on 16 vCPUs (AMD EPYC).", "Together these used 3.0 vCPU-hours.", "These runs were for 2 cuts of its faces together."]}}